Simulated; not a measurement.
{"formula": "Y2Au8Ga", "space_group": "Immm", "property": "relaxed structure and formation energy", "method": {"name": "r²SCAN", "program": "dft", "known_error": "On alloys and other crystals with few anions or none in our tests, it missed measured formation enthalpies by 0.05 eV per atom and volumes by 1.5% on average. Its competing phases and elements may have used any of our builds. Put on one zero, their energies agreed within 0.13 meV per atom in nine of ten, but about one magnetic run in fifty ended in another state."}, "notes": ["A learned potential took the relaxation's first steps, and DFT finished it. No distortion of lower symmetry was looked for, except any that an order of spins or orbitals brings, so the crystal may be unstable against one.", "The values with spin–orbit coupling rest on a further run, with no atom moved. All the others leave it out.", "The hull is built from a list of measured and predicted phases of these elements, in the same method. Most of those were relaxed by a learned potential and then loosely by DFT, which in a few left the potential's cell as it was.", "In our tests the cohesive energies of 22 transition metals missed by 0.4 eV per atom on average, and a compound carries its elements' errors in proportion.", "The states at the Fermi level are averaged over about 0.1 eV.", "A label such as Au1 counts that element's sites, in the structure's order.", "The formation energy is relative to hcp Y (ferromagnetic in r²SCAN, unlike the real metal; the moments lower that metal by about 40 meV per Y atom), fcc Au and α-Ga.", "Our list of phases has no other structure of this formula, so none was compared."], "structure": {"cell": {"a": 4.997, "b": 6.699, "c": 12.874}, "sites": [["Y", "4i", 0, 0, 0.2053], ["Au", "4g", 0, 0.2222, 0], ["Au", "4j", 0.5, 0, 0.3271], ["Au", "8l", 0, 0.2929, 0.3781], ["Ga", "2c", 0.5, 0.5, 0]], "relaxed_in": "r²SCAN", "before_relaxation": {"source": "a calculated one from the Alexandria database", "space_group": "Immm", "cell": {"a": 5.046, "b": 6.751, "c": 13.032}, "sites": [["Y", "4i", 0, 0, 0.2045], ["Au", "4g", 0, 0.2249, 0], ["Au", "4j", 0.5, 0, 0.3265], ["Au", "8l", 0, 0.2926, 0.3773], ["Ga", "2c", 0.5, 0.5, 0]]}}, "values": {"formation_energy_eV_per_atom": -0.55, "energy_above_hull_meV_per_atom": 47, "cohesive_energy_eV_per_atom": 4.05, "band_gap_eV": 0.0, "states_at_fermi_level_per_eV_per_atom": 0.33, "unenhanced_sommerfeld_coefficient_mJ_per_K2_per_mol_of_atoms": 0.79, "density_g_per_cm3": 14.05, "volume_Å3_per_atom": 19.59, "magnetic_order": "none", "formation_energy_with_spin_orbit_eV_per_atom": -0.553, "band_gap_with_spin_orbit_eV": 0.0, "states_at_fermi_level_with_spin_orbit_per_eV_per_atom": 0.32, "dimensions_of_bonding": 3, "is_polar": false, "nearest_neighbours_Å": {"Au–Ga": 2.51, "Au–Au": 2.77, "Y–Au": 2.95}, "neighbours": {"Y": "12 Au at 2.95 to 3.38 Å", "Au1": "7 Au (2 at 2.90, 4 at 2.95 and 1 at 2.98 Å), 2 Y at 3.03 Å and 2 Ga at 3.12 Å", "Au2": "8 Au (2 at 2.90, 2 at 2.98 and 4 at 3.24 Å), 4 Y (2 at 2.95 and 2 at 3.38 Å) and 2 Ga at 3.35 Å", "Au3": "1 Ga at 2.51 Å, 7 Au at 2.77 to 3.24 Å and 3 Y (1 at 2.97 and 2 at 3.05 Å)", "Ga": "12 Au (4 at 2.51, 4 at 3.12 and 4 at 3.35 Å)"}, "shortest_distances_of_other_pairs_Å": {"Y–Ga": 3.79}, "lowest_mixture_of_other_formulas": [{"formula": "YAu4", "space_group": "I4/m", "share_of_atoms": 0.455, "formation_energy_eV_per_atom": -0.62, "structure_is_by_analogy": true}, {"formula": "Y2Au9Ga3", "space_group": "C2/c", "share_of_atoms": 0.424, "formation_energy_eV_per_atom": -0.525, "structure_is_from": "Alexandria"}, {"formula": "YAu3", "space_group": "Pmmn", "share_of_atoms": 0.121, "formation_energy_eV_per_atom": -0.759, "structure_is_from": "the Materials Project"}], "energy_above_that_mixture_meV_per_atom": 47}, "notes_on_the_results": {"notes": ["No lower state came from starting with parallel spins."]}, "run_times": {"relaxation_and_ground_state": ["The learned potential PET-MAD, first guess at the structure, which DFT may not use (11 atoms): 20 s on 4 vCPUs (AMD EPYC).", "r²SCAN single point, 5 runs (11 atoms): from 12 s (147 k-points, light settings) to 31 s (432 k-points) on 4 vCPUs, summing to 95 s.", "r²SCAN relaxation, 2 runs (11 atoms): 9 s (432 k-points, 5 steps) and 10 s (160 k-points, 6 steps) on 16 vCPUs (AMD EPYC).", "r²SCAN single point with band energies (11 atoms, 240 k-points, bands at 162 k-points): 9 s on 16 vCPUs (AMD EPYC).", "r²SCAN single point with density of states (11 atoms, 135 k-points, 1,080-point k-mesh for the density of states): 8 s on 16 vCPUs (AMD EPYC).", "r²SCAN+SOC single point with density of states (11 atoms, 135 k-points, 1,080-point k-mesh for the density of states): 73 s on 16 vCPUs (Intel Xeon).", "Together these used 37 vCPU-minutes."]}}